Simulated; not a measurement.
{"formula": "LaAuZn11", "space_group": "C2/m", "property": "plasma frequency and Fermi velocity", "method": {"name": "r²SCAN", "program": "The DFT code and BoltzTraP2 26.3.1", "known_error": "In our tests on 28 metals, its plasma frequencies missed the measured ones by 13% in the median and were mostly too high, most of all in the magnets Fe and FeSn, at 1.7 and 2.6 times the measured."}, "notes": ["BoltzTraP2 interpolated the bands from 13663 irreducible k-points. The sums over the Fermi surface are at 300 K, without spin–orbit coupling. The plasma frequency is Drude's, unscreened. All electrons are taken to have one mean free path λ, which isn't calculated. Correlations that make electrons heavier are left out."], "values": {"plasma_frequency_eV": 5.21, "rms_fermi_velocity_1e5_m_per_s": 8.33, "resistivity_times_mean_free_path_1e-16_ohm_m2": 16.0, "lowest_plasma_frequency_eV": 4.32, "highest_plasma_frequency_eV": 6.22, "resistivity_times_mean_free_path_along_best_axis_1e-16_ohm_m2": 12.1, "resistivity_times_mean_free_path_along_worst_axis_1e-16_ohm_m2": 21.3}, "structure": {"cell": {"a": 5.166, "b": 12.766, "c": 6.849, "beta": 112}, "sites": [["La", "2a", 0, 0, 0], ["Au", "2c", 0, 0, 0.5], ["Zn", "2d", 0, 0.5, 0.5], ["Zn", "4e", 0.25, 0.25, 0], ["Zn", "8j", 0.1062, 0.3854, 0.2232], ["Zn", "8j", 0.1842, 0.18, 0.3558]], "relaxed_in": "r²SCAN", "starting_structure": "a calculated one from the Alexandria database"}, "ground_state": {"method": "r²SCAN", "program": "dft", "energy_above_hull_meV_per_atom": 52, "magnetic_order": "none"}, "notes_on_the_results": {"notes": ["The plasma frequency is 6.22 eV along a, 4.89 normal to the ab plane and 4.32 along b, with a root mean square of 5.21. On their own k-mesh, these sums have 0.24 states per eV and atom at the Fermi level.", "The resistivity times λ is 12.1 × 10⁻¹⁶ Ω m² at 2° from a, 17.2 at 2° from the normal to the ab plane and 21.3 along b, with a harmonic mean of 16.0."]}, "run_times": {"this_property": ["r²SCAN single point with band energies, 20 runs (13 atoms, 240 k-points): from 14 s (bands at 114 k-points) to 95 s (bands at 2,093 k-points) on 16 vCPUs (AMD EPYC), summing to 15 min.", "BoltzTraP2, band interpolation and Boltzmann transport, 4 runs (13 atoms, 6 bands): from 7 s (114 irreducible k-points) to 30 s (2,215 irreducible k-points) on 4 vCPUs (AMD EPYC), summing to 54 s.", "BoltzTraP2, band interpolation and Boltzmann transport, 2 runs (13 atoms, 6 bands): 1.7 min (6,280 irreducible k-points) and 10 min (13,663 irreducible k-points) on 32 vCPUs (AMD EPYC).", "Together these used 11 vCPU-hours."]}}